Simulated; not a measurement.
{"formula": "DyNi4Cd", "space_group": "F-43m", "property": "optical response and colour of a metal", "method": {"name": "r²SCAN", "program": "our DFT code", "known_error": "In our tests on 21 metals, its reflectance near 633 nm missed the measured one by 4 percentage points in the median, but by 19 to 28 in copper, TiN and AuAl₂, and in an earlier test by 38 in VN."}, "notes": ["The spectrum is that of independent particles, without local fields or spin–orbit coupling. The free electrons' damping isn't calculated, but taken as 0.1 eV. The transitions between bands are smeared by 0.1 eV, and their lifetimes, which would smooth peaks and dips, are left out.", "A reflectance is a flat surface's at normal incidence, and the colour is that of its mirror reflection in daylight. They and ε are means over polarisations. The film is free-standing and has that mean ε, and the sunlight is AM1.5G. The sphere is far smaller than the wavelength, and a value for a range is a mean over photon energy.", "These are the figures of the magnetic order that is given, and can change much with that order. The plasma energy and colour can be far off if the moments are false. The 4f electrons of Dy are held in the core, so every transition from or to them is missing.", "The lowest plasmon is taken as the first energy at which ε₁ rises through zero with an ε₂ under 2, or under 5 if that zero is sharp. The strongest peak of energy loss can lie far higher. Over 8 eV ε₁ often grazes zero, so the plasmon can be many eV wide, and another zero could have counted. Its energy hasn't been tested against measurement.", "The remaining notes are on the crystal's structure and ground state.", "Dy is calculated as trivalent, with its 4f electrons held in the core, so their moment and levels are left out. Its PAW file is pslibrary's, regenerated with an added f projector that was set by agreement with VASP."], "caution": "The crystal's structure or ground state is in some doubt; see the notes after the results.", "values": {"unscreened_plasma_energy_of_free_electrons_eV": 3.42, "lowest_plasmon_eV": 8.99, "interband_onset_eV": null, "reflectance_percent": {"450 nm": 45, "550 nm": 61, "633 nm": 67, "650 nm": 67}, "permittivity_at_633_nm": {"ε1": -12, "ε2": 19}, "interband_ε2": {"0.5 eV": 60, "0.75 eV": 71, "1 eV": 48, "1.25 eV": 40, "1.5 eV": 34, "2 eV": 18, "3 eV": 9.7, "5 eV": 7.8}, "plasmonic_quality_−ε1/ε2_at_633_nm": 0.61, "colour_CIELAB": {"L*": 82, "a*": 0, "b*": 14, "C*": 14}, "sunlight_absorbed_by_an_opaque_piece_percent": 38, "daylight_through_a_10_nm_film_percent": 29, "absorption_of_a_small_sphere_in_water_um2_per_um3": {"400 to 700 nm": 21, "700 to 1350 nm": 3.9}, "mean_interband_ε2_from_800_to_2500_nm": 51}, "structure": {"cell": {"a": 6.953}, "sites": [["Dy", "4a", 0, 0, 0], ["Ni", "16e", 0.6239, 0.6239, 0.6239], ["Cd", "4c", 0.25, 0.25, 0.25]], "relaxed_in": "r²SCAN", "starting_structure": "a calculated one from the Materials Project"}, "ground_state": {"method": "r²SCAN", "program": "our DFT code", "energy_above_hull_meV_per_atom": 0, "magnetic_order_without_4f_moments": "ferromagnetic", "kind_of_order_is_decided_in_this_method": false}, "notes_on_the_results": {"notes": ["The mean ε₁ first rises through zero at 0.43 eV, but with an ε₂ of 72 that is too damped to count as a plasmon. The lowest zero that is sharp, or has little loss, is the plasmon at 8.99 eV.", "Up to 8 eV, the mean ε₂ of the transitions between bands has local peaks of 70 at 0.7 eV, 12 at 4.3 eV and 9.0 at 5.4 eV. It is already over 1 at 0.3 eV, the lowest energy that is looked at, so no onset is given. A clear window, in which it stays under 1 just above the plasmon, is looked for only where the plasmon lies under 5 eV.", "The absorption of a small sphere of it in water has no strong, clear peak between 0.5 and 5 eV, but rises to 59 μm² per μm³ by 5 eV. The sphere's plasmon needs ε₁ near −3.5 and a small ε₂.", "The remaining notes are on the crystal's structure and ground state.", "The magnetic order is undecided, since the lowest states are too close to rank with confidence. DFT often gives a metal weak moments, outside its 4f shells, that the real one lacks, so this one's may not be real."]}, "run_times": {"this_property": ["Our DFT code, r²SCAN single point with independent-particle optics (6 atoms, 1,024 k-points, 52 empty bands, spin-polarised): 6.2 min on 4 vCPUs (AMD EPYC)."]}}